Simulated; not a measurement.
{"formula": "K2Pd3US6", "space_group": "Fmmm", "property": "orbital make-up of the electronic states", "method": {"name": "r²SCAN, with Löwdin's projections of the states", "program": "our DFT code", "known_error": "In our tests on 61 crystals, our DFT code and VASP agreed within 0.05 eV on a centre and 1 point on a share nine times in ten, but another choice of orbitals often changes a share by 10 to 60% of itself, and typically moves a centre by 0.1 eV, or by 0.3 for an early metal's d and 0.7 for a metal's p."}, "notes": ["Our DFT code projects the states on free atoms' orbitals, made orthogonal by Löwdin's method, and our own script averages over energy, so counts and shares are approximate.", "A shell's centre is the mean energy of the middle 80% of its filled states, over all its element's atoms, and its marks are the means around their 10% and 90% points. Its count includes its share of the bonds, so a formally empty shell has one too.", "Energies are from the valence-band top, and states are counted down to −12 eV, or −17 for K 3p, U 6d and S 3p. A shell may have gaps between its marks, so its centre is a mean and needn't be a level. Weight in a distant band can pull a mark far out, and the centre too.", "In reality the 5f states of U are much changed by spin–orbit coupling and by correlation, which are left out, so their figures are only a rough guide.", "The shares of the highest filled and the lowest empty state are means over any states that are degenerate with them. Those within 0.3 eV can differ, since a flatter band nearby can outweigh that state.", "The rest of the states lies in shells that aren't named, such as most elements' outer s, or in no orbital, as between the atoms. Most metals' empty p shells aren't projected on, so their neighbours' counts and shares take in part of that weight.", "The d shell of U is wide enough to take in part of the neighbours' states, so its weight in the filled states can be too high.", "The remaining notes are on the crystal's structure and ground state.", "A partly filled 5f shell has several states in r²SCAN, and a calculation can end in one that is up to 0.1 eV per atom above the lowest, with another gap and another ranking of the magnetic orders.", "The ground state's moments on uranium are the spins alone, without the orbital moments that spin–orbit coupling brings. The real moments on uranium, and their order, may be quite different, or they may vanish.", "r²SCAN puts the filled 5f levels of uranium too high and the empty ones too low, so the real gap may be much wider than r²SCAN's.", "r²SCAN can choose the wrong magnetic order, or give one to a crystal that really has none."], "caution": "The crystal's structure or ground state is in some doubt; see the notes after the results.", "structure": {"cell": {"a": 9.78, "b": 14.157, "c": 16.828}, "sites": [["K", "8f", 0.25, 0.25, 0.25], ["K", "8h", 0, 0.206, 0], ["Pd", "8g", 0.3242, 0, 0], ["Pd", "16n", 0.1611, 0, 0.1578], ["U", "8i", 0, 0, 0.3318], ["S", "16m", 0, 0.114, 0.1996], ["S", "32p", 0.1919, 0.1143, 0.3989]], "relaxed_in": "r²SCAN", "starting_structure": "a measured one from the Crystallography Open Database"}, "values": {"filled_shells": {"K 3p": {"electrons_per_atom": 6.0, "centre_eV": -14.33, "lower_mark_eV": -14.5, "upper_mark_eV": -13.8}, "Pd 4d": {"electrons_per_atom": 8.8, "centre_eV": -3.34, "lower_mark_eV": -5.4, "upper_mark_eV": -1.4}, "U 6d": {"electrons_per_atom": 2.5, "centre_eV": null, "lower_mark_eV": null, "upper_mark_eV": -1.8}, "U 5f": {"electrons_per_atom": 2.8, "centre_eV": -0.96, "lower_mark_eV": -3.1, "upper_mark_eV": -0.2}, "S 3p": {"electrons_per_atom": 4.6, "centre_eV": -3.36, "lower_mark_eV": -5.5, "upper_mark_eV": -1.4}}, "shares_within_0.3_eV_of_the_valence_band_top_percent": {"U 5f": 73, "S 3p": 19, "Pd 4d": 5, "the rest": 2}, "shares_within_0.3_eV_of_the_conduction_band_bottom_percent": {"U 5f": 55, "S 3p": 21, "Pd 4d": 16, "U 6d": 5, "the rest": 3}, "shares_of_the_highest_filled_state_percent": {"U 5f": 76, "S 3p": 21, "the rest": 2}, "shares_of_the_lowest_empty_state_percent": {"U 5f": 55, "S 3p": 20, "Pd 4d": 17, "U 6d": 5, "the rest": 2}, "other_spins_edge_below_the_valence_band_top_eV": 0.89, "other_spins_edge_above_the_conduction_band_bottom_eV": 0.32, "top_and_bottom_have_opposite_spins": false}, "ground_state": {"method": "r²SCAN", "program": "our DFT code", "energy_above_hull_meV_per_atom": 0, "magnetic_order": "ferromagnetic", "kind_of_order_is_decided_in_this_method": false}, "notes_on_the_results": {"notes": ["Part of U 6d lies far down, among the s bands, which pull its lower mark down to −13.2 eV, and can pull its centre too, which comes out at −4.97 eV, so neither is given as a value.", "The highest energy at which K 3p holds most of the states is −13.90 eV, with no empty range between that and the next filled states.", "The remaining notes are on the crystal's structure and ground state.", "The magnetic order is undecided, since the lowest states are too close to rank with confidence.", "A run with spin–orbit coupling can settle in several states, so it was started both afresh and from the saved density of a run without the coupling. The start from the density gives the values with the coupling, since it ended 273 meV per uranium atom below the fresh start, which had no gap, or one under 0.05 eV. These starts can't rule out a still lower state. Each run that read the density was on our DFT code, and its time includes a repeat of the run that saved it."]}, "run_times": {"this_property": ["Our DFT code, r²SCAN single point with density of states (24 atoms, 5×5×5 k-mesh, 8×8×8 k-mesh for the density of states, spin-polarised): 3.2 min on 16 vCPUs (AMD EPYC)."]}}